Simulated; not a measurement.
{"material": "amorphous Al₀.₇Ga₀.₃O₁.₅ on monolayer WSe₂", "family": "amorphous insulators on monolayer channels", "design": {"channel": "WSe2", "host": "Al", "guest": "Ga", "share": 0.3, "nitrogen": 0}, "what": "one periodic stack of amorphous Al₀.₇Ga₀.₃O₁.₅ and monolayer WSe₂, with two interfaces", "formula": "Al42Ga18W12H8O94Se24", "method": "A stack is periodic, with one perfect trigonal prismatic sheet of 12 formula units between the two faces of a film of the insulator. The film was melted and quenched alone by the learned potential PET-MAD, with every mass set to 25 u, and four hydrogens on each face, which extra anions balance (two H₂O in an oxide). Restraints kept it within 21 Å, the anions apart, and each hydrogen on an anion near its face. That potential, with D3's dispersion, laid the sheet on the film and set the stack's height. Then r²SCAN+rVV10 relaxed its atoms for up to about eight steps at Γ, and r²SCAN at one other k-point lined up the sheet and the film's middle by the potentials at their atoms. The insulator's edges are medians over 6 cells of the glass alone, which PET-MAD quenched and r²SCAN relaxed. They are from PBE0 with 1/ε∞ of exact exchange, in one snapshot of PET-MAD's zero-point and 300 K vibrations. The sheet is cut from the 2H crystal, as r²SCAN+rVV10 relaxes that. Its edges are the free sheet's in HSE06, each moved as spin–orbit coupling moves r²SCAN's. The code is our DFT code, but for the crystal, the spin–orbit shifts and the glass's ε∞, which are VASP's.", "check_against_measurements": {"summary": "This method failed its check, against 20 barriers for holes by photoemission on MoS₂ and WS₂ of one or more layers. A change of insulator was 1.31 eV off (root mean square), where 0.5 was allowed and predicting no change gives 1.28. The values were 1.0 eV off, and the worst, one each of TiO₂ and ZnO, 2.5 eV. Three changes of channel on silica were 0.95 eV off, against 0.57. Six conduction edges by internal photoemission were from 0.4 eV too low to 1.4 eV too high. These figures are from before hydrogen was tethered to the anions in the melt. The channel's gap, which the barrier for electrons subtracts, is unchecked, as are the density, the permittivity and the bonds.", "properties": {}}, "caveats": ["The barriers rest on the dipoles of the film's faces, which the potential and the assumed amount of hydrogen set, and the standard errors leave that out. The potential feels no long-range field, and nothing keeps a film unpolarised. So a stack's barriers are for the film's middle, between faces whose own can differ by 2 eV. An insulator that is grown on a sheet may meet it quite differently, and its screening of the sheet's gap isn't included.", "A stack has a gap if r²SCAN gives it over 0.3 eV at its one k-point. The others are averaged in, and the mean is unsound if they are the majority.", "By our own rule, a cell is partly crystallised if its cations' strongest Bragg peak is over half a perfect crystal's. Glassy ones have 0.15 to 0.4 of it, and some lie between.", "The hybrid's gaps of these glasses can miss those of real films by about 2 eV either way. Silica's is 9.9 eV against a measured 8.9 (Afanas'ev and Stesmans, 2000).", "The quick quench leaves defects in some films, such as molecules of water, or silicon with under four anions."], "this_stack": {"electron_barrier_ev": -0.181, "hole_barrier_ev": 4.625, "r2scan_gap_at_one_k_point_ev": 1.602}, "mean_of_all_stacks": {"electron_barrier_ev": 0.31, "hole_barrier_ev": 4.136, "percent_with_a_gap": 100.0}, "partly_crystallised": false, "strongest_bragg_peak_of_the_cations": 0.304, "closest_pair_across_without_hydrogen": {"atoms": "Se–O", "angstrom": 2.99}, "hydrogens_on_no_anion": 0, "oxygens_with_two_or_more_hydrogens": 0, "quench_ps": 14.4, "structure_from_learned_potential": {"lattice_angstrom": [[11.424, 0.0, 0.0], [-5.712, 9.894, 0.0], [0.0, 0.0, 26.117]], "sites_fractional": [["W", 0.1351, 0.6486, 0.0609], ["Se", 0.8003, 0.3145, 0.9977], ["Se", 0.8016, 0.3171, 0.1229], ["W", 0.3005, 0.9807, 0.0605], ["Se", 0.9696, 0.6497, 0.9968], ["Se", 0.9684, 0.6488, 0.1246], ["W", 0.1354, 0.1489, 0.0608], ["Se", 0.8024, 0.8156, 0.9972], ["Se", 0.8023, 0.8158, 0.1248], ["W", 0.3025, 0.4822, 0.0611], ["Se", 0.9686, 0.1484, 0.997], ["Se", 0.9688, 0.1493, 0.1243], ["W", 0.4684, 0.8146, 0.0606], ["Se", 0.1365, 0.4825, 0.9973], ["Se", 0.1349, 0.4816, 0.1246], ["W", 0.4691, 0.3172, 0.0612], ["Se", 0.1351, 0.9821, 0.9969], ["Se", 0.1353, 0.9824, 0.1246], ["W", 0.6358, 0.6487, 0.061], ["Se", 0.3026, 0.3159, 0.9973], ["Se", 0.3019, 0.3154, 0.1248], ["W", 0.8023, 0.9821, 0.061], ["Se", 0.4692, 0.6483, 0.9971], ["Se", 0.4693, 0.6492, 0.1247], ["W", 0.6343, 0.1475, 0.0609], ["Se", 0.3015, 0.8145, 0.9972], ["Se", 0.3023, 0.8155, 0.1244], ["W", 0.802, 0.4845, 0.0604], ["Se", 0.4682, 0.1499, 0.9979], ["Se", 0.4672, 0.1476, 0.1237], ["W", 0.9688, 0.8155, 0.0608], ["Se", 0.635, 0.4827, 0.9968], ["Se", 0.6362, 0.4828, 0.1249], ["W", 0.9694, 0.3156, 0.0606], ["Se", 0.6355, 0.9816, 0.9972], ["Se", 0.6346, 0.9813, 0.1242], ["O", 0.7149, 0.2388, 0.3949], ["Al", 0.2321, 0.5214, 0.5532], ["O", 0.7887, 0.4141, 0.3087], ["O", 0.1213, 0.9371, 0.4048], ["Al", 0.6031, 0.533, 0.6395], ["Al", 0.6389, 0.0786, 0.356], ["O", 0.2395, 0.4587, 0.6118], ["Ga", 0.7378, 0.5666, 0.4602], ["O", 0.5675, 0.9973, 0.5999], ["O", 0.7147, 0.5567, 0.3913], ["O", 0.4251, 0.9076, 0.5159], ["Al", 0.0289, 0.0242, 0.6084], ["O", 0.1452, 0.1505, 0.4773], ["O", 0.8018, 0.1447, 0.5544], ["O", 0.4426, 0.5229, 0.3828], ["Al", 0.598, 0.5715, 0.3431], ["O", 0.8121, 0.8609, 0.7513], ["O", 0.3878, 0.3257, 0.7715], ["O", 0.6721, 0.6467, 0.511], ["O", 0.0034, 0.926, 0.6657], ["O", 0.511, 0.3792, 0.3193], ["O", 0.9611, 0.6791, 0.5846], ["Al", 0.4764, 0.682, 0.7047], ["Ga", 0.6098, 0.8499, 0.6152], ["O", 0.9859, 0.9177, 0.2972], ["Al", 0.3308, 0.789, 0.3753], ["O", 0.3176, 0.6546, 0.7248], ["O", 0.9413, 0.4378, 0.8898], ["O", 0.6204, 0.1282, 0.488], ["Al", 0.8345, 0.801, 0.6883], ["Al", 0.7726, 0.8375, 0.5167], ["Ga", 0.2894, 0.7419, 0.6648], ["O", 0.7831, 0.1624, 0.2107], ["O", 0.9359, 0.5026, 0.3854], ["O", 0.6482, 0.9437, 0.8219], ["O", 0.6737, 0.757, 0.3558], ["Al", 0.1072, 0.897, 0.3338], ["Ga", 0.3818, 0.9959, 0.7463], ["O", 0.2655, 0.2669, 0.6685], ["Al", 0.148, 0.3201, 0.6476], ["Al", 0.4422, 0.3017, 0.4545], ["O", 0.6011, 0.3543, 0.8676], ["Al", 0.3373, 0.523, 0.3317], ["O", 0.9073, 0.7052, 0.7161], ["Al", 0.0459, 0.496, 0.7042], ["O", 0.2421, 0.8557, 0.3274], ["O", 0.1144, 0.6043, 0.6524], ["Al", 0.8525, 0.3335, 0.3505], ["O", 0.3758, 0.8748, 0.7971], ["O", 0.4773, 0.4379, 0.5882], ["Al", 0.9105, 0.3071, 0.5266], ["Ga", 0.53, 0.3024, 0.8047], ["Al", 0.1545, 0.1003, 0.4128], ["O", 0.2555, 0.6136, 0.3454], ["Al", 0.5889, 0.8317, 0.3828], ["O", 0.929, 0.9, 0.5575], ["O", 0.508, 0.0279, 0.6956], ["O", 0.0819, 0.5752, 0.7629], ["O", 0.2568, 0.0512, 0.7272], ["O", 0.6433, 0.4586, 0.7613], ["O", 0.7884, 0.1638, 0.3179], ["O", 0.921, 0.2077, 0.4638], ["O", 0.9161, 0.0537, 0.8401], ["Al", 0.1071, 0.5259, 0.3879], ["O", 0.922, 0.7, 0.4744], ["O", 0.6541, 0.8717, 0.5453], ["Ga", 0.0925, 0.8664, 0.7161], ["O", 0.983, 0.3155, 0.8074], ["Al", 0.2142, 0.0768, 0.5193], ["Al", 0.3809, 0.5621, 0.4423], ["O", 0.9073, 0.3986, 0.5961], ["O", 0.7374, 0.8953, 0.2579], ["O", 0.3852, 0.5962, 0.5185], ["O", 0.2402, 0.3428, 0.3226], ["O", 0.0554, 0.8894, 0.7897], ["Al", 0.7164, 0.2896, 0.4577], ["O", 0.618, 0.3731, 0.4644], ["Al", 0.3423, 0.2701, 0.3354], ["Ga", 0.7596, 0.3561, 0.8626], ["O", 0.084, 0.151, 0.7516], ["O", 0.7458, 0.6237, 0.2987], ["Ga", 0.8287, 0.536, 0.749], ["O", 0.3965, 0.9783, 0.4048], ["Al", 0.9902, 0.2388, 0.7515], ["O", 0.5046, 0.8943, 0.343], ["O", 0.7082, 0.0003, 0.4002], ["O", 0.0227, 0.3634, 0.3511], ["Ga", 0.2692, 0.8257, 0.5514], ["O", 0.539, 0.6527, 0.7736], ["O", 0.2, 0.1284, 0.5813], ["Al", 0.6234, 0.017, 0.536], ["Ga", 0.6128, 0.315, 0.2871], ["O", 0.5892, 0.8596, 0.7207], ["Al", 0.8669, 0.0584, 0.4278], ["O", 0.8543, 0.3979, 0.4928], ["O", 0.3292, 0.2312, 0.4023], ["O", 0.0687, 0.353, 0.7003], ["Al", 0.019, 0.4823, 0.823], ["Al", 0.6515, 0.8303, 0.7774], ["O", 0.4194, 0.4311, 0.4768], ["O", 0.0005, 0.1415, 0.2768], ["Al", 0.2511, 0.7109, 0.7757], ["Al", 0.514, 0.496, 0.7525], ["Ga", 0.5275, 0.0106, 0.8379], ["O", 0.9799, 0.7314, 0.3535], ["O", 0.5428, 0.1416, 0.3176], ["Ga", 0.3738, 0.0296, 0.3371], ["O", 0.4444, 0.7265, 0.6403], ["Al", 0.8368, 0.1399, 0.6187], ["O", 0.3016, 0.8786, 0.6199], ["O", 0.754, 0.1985, 0.6598], ["Al", 0.8393, 0.5694, 0.3439], ["O", 0.4459, 0.175, 0.6178], ["O", 0.5962, 0.2854, 0.2193], ["O", 0.1987, 0.4575, 0.4316], ["Ga", 0.0459, 0.7455, 0.4196], ["Al", 0.4577, 0.0363, 0.6319], ["Ga", 0.1054, 0.2966, 0.4677], ["O", 0.8402, 0.9167, 0.4608], ["O", 0.4957, 0.1319, 0.7927], ["Al", 0.253, 0.2018, 0.7318], ["O", 0.475, 0.5902, 0.2886], ["Al", 0.9847, 0.7834, 0.5354], ["O", 0.224, 0.8166, 0.7203], ["O", 0.7156, 0.1776, 0.854], ["O", 0.1957, 0.6187, 0.8394], ["O", 0.7606, 0.9804, 0.6505], ["O", 0.3768, 0.148, 0.4919], ["O", 0.4438, 0.7349, 0.4215], ["Al", 0.8065, 0.1121, 0.8224], ["Al", 0.3597, 0.2598, 0.6133], ["O", 0.4414, 0.9729, 0.8982], ["O", 0.7019, 0.7167, 0.6425], ["O", 0.0279, 0.1318, 0.3871], ["Ga", 0.8207, 0.0773, 0.2623], ["O", 0.8633, 0.4869, 0.8121], ["Al", 0.7801, 0.364, 0.6462], ["Al", 0.0601, 0.2407, 0.3304], ["O", 0.1779, 0.6993, 0.419], ["O", 0.1716, 0.639, 0.5533], ["Al", 0.0238, 0.5745, 0.594], ["O", 0.8121, 0.118, 0.7501], ["O", 0.0911, 0.3724, 0.5286], ["O", 0.2532, 0.0925, 0.3213], ["O", 0.0062, 0.1668, 0.6226], ["O", 0.1618, 0.8994, 0.5236], ["O", 0.6838, 0.4418, 0.645], ["Al", 0.6785, 0.0399, 0.701], ["O", 0.4912, 0.5303, 0.6893], ["Ga", 0.9636, 0.987, 0.7888], ["Ga", 0.4398, 0.0319, 0.4689], ["O", 0.8726, 0.4392, 0.7031], ["Ga", 0.7935, 0.8045, 0.2977], ["Al", 0.4959, 0.5321, 0.5309], ["H", 0.6246, 0.2195, 0.2136], ["H", 0.8279, 0.2559, 0.2209], ["H", 0.0047, 0.0116, 0.2854], ["H", 0.512, 0.679, 0.2737], ["H", 0.2367, 0.6552, 0.8721], ["H", 0.1408, 0.9384, 0.8075], ["H", 0.9598, 0.3819, 0.9122], ["H", 0.4863, 0.0503, 0.9203]]}, "structure_after_r2scan": {"lattice_angstrom": [[11.424, 0.0, 0.0], [-5.712, 9.894, 0.0], [0.0, 0.0, 26.117]], "sites_fractional": [["W", 0.1071, 0.6485, 0.0578], ["Se", 0.7717, 0.3142, 0.9937], ["Se", 0.7744, 0.3165, 0.1202], ["W", 0.2731, 0.9805, 0.0572], ["Se", 0.9412, 0.6489, 0.9934], ["Se", 0.9402, 0.6485, 0.1216], ["W", 0.1081, 0.1485, 0.0571], ["Se", 0.7741, 0.8152, 0.9936], ["Se", 0.7747, 0.8153, 0.1217], ["W", 0.2754, 0.4814, 0.058], ["Se", 0.9407, 0.1477, 0.9931], ["Se", 0.9423, 0.1486, 0.1211], ["W", 0.4407, 0.815, 0.0575], ["Se", 0.1102, 0.4826, 0.9946], ["Se", 0.107, 0.4809, 0.1215], ["W", 0.4417, 0.3164, 0.0579], ["Se", 0.1073, 0.9814, 0.9931], ["Se", 0.1074, 0.9818, 0.1213], ["W", 0.608, 0.6484, 0.0577], ["Se", 0.2754, 0.3158, 0.9936], ["Se", 0.2742, 0.3143, 0.1219], ["W", 0.7745, 0.9819, 0.0578], ["Se", 0.4412, 0.6483, 0.9938], ["Se", 0.4416, 0.6489, 0.1218], ["W", 0.6066, 0.1468, 0.0577], ["Se", 0.2733, 0.8137, 0.9935], ["Se", 0.274, 0.815, 0.1216], ["W", 0.7735, 0.4831, 0.0572], ["Se", 0.4402, 0.1494, 0.9944], ["Se", 0.4392, 0.1469, 0.1212], ["W", 0.9409, 0.8152, 0.0574], ["Se", 0.607, 0.4825, 0.9933], ["Se", 0.608, 0.4824, 0.122], ["W", 0.9408, 0.3143, 0.0572], ["Se", 0.6082, 0.9809, 0.9937], ["Se", 0.607, 0.9807, 0.1217], ["O", 0.7233, 0.2411, 0.3959], ["Al", 0.2393, 0.5213, 0.554], ["O", 0.7945, 0.4166, 0.3098], ["O", 0.1255, 0.937, 0.4058], ["Al", 0.6102, 0.5313, 0.6408], ["Al", 0.6481, 0.082, 0.3563], ["O", 0.2465, 0.4567, 0.6121], ["Ga", 0.7444, 0.5667, 0.4609], ["O", 0.5731, 0.9985, 0.5995], ["O", 0.7211, 0.5586, 0.3923], ["O", 0.4306, 0.9072, 0.5162], ["Al", 0.0349, 0.0237, 0.6093], ["O", 0.1512, 0.1508, 0.4777], ["O", 0.8078, 0.145, 0.5549], ["O", 0.4481, 0.5241, 0.3841], ["Al", 0.6032, 0.573, 0.3439], ["O", 0.8199, 0.8601, 0.7517], ["O", 0.3963, 0.3239, 0.7718], ["O", 0.6781, 0.6474, 0.5116], ["O", 0.0113, 0.926, 0.6664], ["O", 0.5178, 0.381, 0.3211], ["O", 0.9692, 0.6794, 0.5857], ["Al", 0.4839, 0.6808, 0.7054], ["Ga", 0.6135, 0.8528, 0.6151], ["O", 0.9916, 0.9208, 0.2989], ["Al", 0.3363, 0.7908, 0.3762], ["O", 0.3242, 0.6519, 0.7255], ["O", 0.9479, 0.437, 0.8903], ["O", 0.6256, 0.1282, 0.4883], ["Al", 0.8434, 0.7986, 0.6892], ["Al", 0.7791, 0.8381, 0.5173], ["Ga", 0.2956, 0.7405, 0.6659], ["O", 0.7757, 0.1565, 0.2106], ["O", 0.9428, 0.5056, 0.3866], ["O", 0.6544, 0.9433, 0.8222], ["O", 0.6796, 0.7581, 0.3581], ["Al", 0.1135, 0.8989, 0.3344], ["Ga", 0.39, 0.994, 0.747], ["O", 0.2713, 0.2651, 0.6693], ["Al", 0.1548, 0.3195, 0.6486], ["Al", 0.4478, 0.3027, 0.455], ["O", 0.6074, 0.352, 0.8678], ["Al", 0.3426, 0.5233, 0.3328], ["O", 0.9181, 0.7054, 0.7173], ["Al", 0.0529, 0.4955, 0.7057], ["O", 0.2479, 0.8564, 0.3282], ["O", 0.121, 0.6024, 0.6533], ["Al", 0.8597, 0.3366, 0.3511], ["O", 0.3836, 0.8729, 0.7975], ["O", 0.4842, 0.4374, 0.5891], ["Al", 0.9175, 0.3055, 0.5263], ["Ga", 0.5399, 0.3011, 0.8046], ["Al", 0.1606, 0.101, 0.4129], ["O", 0.2623, 0.6153, 0.3466], ["Al", 0.5948, 0.834, 0.3838], ["O", 0.9346, 0.8991, 0.5585], ["O", 0.5146, 0.0243, 0.6955], ["O", 0.0883, 0.5758, 0.7642], ["O", 0.2648, 0.0499, 0.7277], ["O", 0.6523, 0.4598, 0.7618], ["O", 0.7976, 0.1683, 0.3188], ["O", 0.9289, 0.209, 0.4644], ["O", 0.9225, 0.0526, 0.8404], ["Al", 0.1138, 0.5278, 0.389], ["O", 0.9282, 0.6995, 0.4755], ["O", 0.66, 0.8723, 0.5454], ["Ga", 0.1016, 0.8663, 0.7172], ["O", 0.9892, 0.3142, 0.8075], ["Al", 0.2199, 0.077, 0.5197], ["Al", 0.3878, 0.5642, 0.4433], ["O", 0.9144, 0.3974, 0.5977], ["O", 0.7408, 0.8986, 0.2615], ["O", 0.3927, 0.5976, 0.5198], ["O", 0.2457, 0.3433, 0.3238], ["O", 0.0629, 0.8885, 0.7907], ["Al", 0.7222, 0.2905, 0.4585], ["O", 0.6235, 0.3732, 0.4647], ["Al", 0.3488, 0.2712, 0.3359], ["Ga", 0.7665, 0.3546, 0.8657], ["O", 0.0916, 0.1496, 0.7522], ["O", 0.7517, 0.6272, 0.3], ["Ga", 0.8381, 0.5362, 0.7509], ["O", 0.3979, 0.9779, 0.4057], ["Al", 0.997, 0.2365, 0.7521], ["O", 0.5105, 0.8974, 0.3447], ["O", 0.7154, 0.0024, 0.4008], ["O", 0.03, 0.3661, 0.3524], ["Ga", 0.2751, 0.8246, 0.5519], ["O", 0.5462, 0.6524, 0.774], ["O", 0.2051, 0.1284, 0.5817], ["Al", 0.6293, 0.0174, 0.5359], ["Ga", 0.6189, 0.3163, 0.2875], ["O", 0.5972, 0.8584, 0.721], ["Al", 0.8744, 0.0595, 0.4282], ["O", 0.8589, 0.397, 0.4946], ["O", 0.3345, 0.233, 0.4031], ["O", 0.0756, 0.3525, 0.7012], ["Al", 0.0258, 0.4804, 0.8247], ["Al", 0.6591, 0.83, 0.7781], ["O", 0.4251, 0.4314, 0.478], ["O", 0.0061, 0.1449, 0.2764], ["Al", 0.2593, 0.7083, 0.7773], ["Al", 0.5213, 0.495, 0.7536], ["Ga", 0.5358, 0.0124, 0.839], ["O", 0.9864, 0.7327, 0.3536], ["O", 0.5503, 0.1443, 0.3196], ["Ga", 0.3808, 0.0299, 0.3373], ["O", 0.4513, 0.7263, 0.641], ["Al", 0.8436, 0.1412, 0.6193], ["O", 0.3081, 0.8766, 0.6204], ["O", 0.7603, 0.1974, 0.6609], ["Al", 0.8443, 0.5719, 0.3442], ["O", 0.4489, 0.1725, 0.6187], ["O", 0.5903, 0.2841, 0.2205], ["O", 0.2057, 0.4601, 0.4329], ["Ga", 0.0509, 0.7448, 0.4197], ["Al", 0.4631, 0.0351, 0.6325], ["Ga", 0.1135, 0.2979, 0.468], ["O", 0.8485, 0.9192, 0.4619], ["O", 0.5093, 0.1329, 0.7907], ["Al", 0.2608, 0.2003, 0.7326], ["O", 0.4815, 0.5904, 0.2907], ["Al", 0.9912, 0.7829, 0.5364], ["O", 0.2319, 0.8152, 0.7208], ["O", 0.7221, 0.1768, 0.8545], ["O", 0.2044, 0.6142, 0.8401], ["O", 0.7655, 0.9801, 0.6501], ["O", 0.3827, 0.149, 0.4927], ["O", 0.4507, 0.7371, 0.4229], ["Al", 0.8137, 0.1121, 0.8235], ["Al", 0.3651, 0.2593, 0.6139], ["O", 0.4361, 0.9808, 0.8954], ["O", 0.7111, 0.7131, 0.6442], ["O", 0.034, 0.1333, 0.3874], ["Ga", 0.826, 0.0815, 0.2615], ["O", 0.8694, 0.4836, 0.8133], ["Al", 0.7866, 0.3625, 0.6477], ["Al", 0.0645, 0.2422, 0.3305], ["O", 0.1841, 0.7005, 0.42], ["O", 0.1779, 0.638, 0.5542], ["Al", 0.03, 0.5731, 0.5951], ["O", 0.8189, 0.1163, 0.7505], ["O", 0.0979, 0.3728, 0.5292], ["O", 0.259, 0.0929, 0.3228], ["O", 0.0123, 0.1664, 0.6236], ["O", 0.168, 0.8998, 0.5248], ["O", 0.6879, 0.4372, 0.6459], ["Al", 0.6853, 0.0389, 0.7018], ["O", 0.4976, 0.5288, 0.6902], ["Ga", 0.9712, 0.9855, 0.7899], ["Ga", 0.4446, 0.0317, 0.4694], ["O", 0.8797, 0.4387, 0.7043], ["Ga", 0.7993, 0.8082, 0.2998], ["Al", 0.5025, 0.5324, 0.532], ["H", 0.6195, 0.2198, 0.2122], ["H", 0.8303, 0.2534, 0.2137], ["H", 0.0103, 0.0137, 0.286], ["H", 0.5163, 0.6725, 0.271], ["H", 0.2464, 0.6464, 0.873], ["H", 0.1435, 0.9302, 0.8116], ["H", 0.9721, 0.394, 0.9168], ["H", 0.4741, 0.0596, 0.9172]]}, "definitions": "The barrier for holes is the channel's valence edge less the insulator's, and that for electrons is the insulator's conduction edge less the channel's. By our own rule, the glass's valence edge passes over one filled level for every 20 anions, which in oxides usually puts it 0.2 to 0.7 eV under the highest, and with nitrogen can put it further. Its conduction edge passes over up to as many empty levels that are spread over fewer than ten atoms.", "run_times": ["r²SCAN and HSE06 on the channel in our DFT code, 2 runs (3 to 12 atoms): 24 to 45 s each on 16 vCPUs (AMD EPYC, Intel Xeon).", "melt, quench and vibrations of the glass with PET-MAD, 6 runs (125 atoms): 1,809 to 3,033 s each on 4 vCPUs (AMD EPYC, Intel Xeon).", "r²SCAN relaxation of the glass in our DFT code, 6 runs (125 atoms): 130 to 569 s each on 16 vCPUs (AMD EPYC).", "levels of the glass in our DFT code, once with HSE06 and twice with dielectric-dependent PBE0, 6 runs (125 atoms): 205 to 572 s each on 16 vCPUs (AMD EPYC, Intel Xeon).", "melt and quench of the film with PET-MAD, 16 runs (162 atoms): 1,930 to 3,237 s each on 4 vCPUs (AMD EPYC).", "relaxation of the sheet on the film with PET-MAD and D3, 16 runs (198 atoms): 364 to 980 s each on 4 vCPUs (AMD EPYC).", "r²SCAN+rVV10 relaxation of the stack in our DFT code, 16 runs (198 atoms): 70 to 210 s each on 16 vCPUs (AMD EPYC, Intel Xeon)."]}